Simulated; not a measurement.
{"formula": "Na2MgGeO4", "space_group": "Pc", "property": "band gap under pressure", "method": {"name": "r²SCAN, from cells of slightly less and more volume with the shape and atoms relaxed, at 0 K", "program": "dft", "known_error": "In our tests of r²SCAN on nine mostly stiff crystals without moments, the gap's dE/d ln V was on average 1.0 eV from the measured one and its dE/dP 7 meV per GPa, though a soft crystal's error per GPa can be many times that."}, "notes": ["The remaining notes are on the crystal's structure and ground state.", "The gap in r²SCAN is typically 20 to 30% too narrow, by our tests."], "values": {"gap_slope_with_pressure_meV_per_GPa": 62.2, "gap_slope_with_log_volume_eV": -4.56, "least_direct_gap_slope_with_log_volume_eV": -4.77, "hydrostatic_bulk_modulus_GPa": 73.3}, "structure": {"cell": {"a": 5.33, "b": 5.625, "c": 8.89, "beta": 126.78}, "sites": [["Na", "2a", 0, 0.1731, 0], ["Na", "2a", 0.2534, 0.3204, 0.7554], ["Mg", "2a", 0.7367, 0.3165, 0.2499], ["Ge", "2a", 0.4853, 0.1833, 0.5027], ["O", "2a", 0.1305, 0.2072, 0.4749], ["O", "2a", 0.4243, 0.2938, 0.2982], ["O", "2a", 0.5942, 0.1187, 0.031], ["O", "2a", 0.7715, 0.3477, 0.704]], "relaxed_in": "r²SCAN", "starting_structure": "a calculated one from the Materials Cloud three-dimensional crystals database, as copied in the data set Massive Atomic Diversity"}, "ground_state": {"method": "r²SCAN", "program": "dft", "energy_above_hull_meV_per_atom": 0, "band_gap_eV": 4.04, "magnetic_order": "none"}, "notes_on_the_results": {"notes": ["With 2% less and more volume (steps of 0.02 in ln V), and the shape and atoms relaxed, the pressure changes by +1.52 and −1.42 GPa, which is a bulk modulus of 73.3 GPa. Each 1% of volume changes a by 0.46%, b by 0.40% and c by 0.25%, and the angles too.", "The r²SCAN gap changes by +91 meV when squeezed and by −91 meV when stretched, so dE/d ln V is −4.56 eV and dE/dP is 62.2 meV per GPa.", "The least direct gap changes by +96 meV when squeezed and by −95 meV when stretched, so its dE/d ln V is −4.77 eV and its dE/dP is 65.2 meV per GPa."]}, "run_times": {"this_property": ["r²SCAN relaxation in a fixed cell, 9 runs (16 atoms, 200 k-points): from 16 s (2 steps) to 36 s (5 steps) on 16 vCPUs (AMD EPYC), summing to 3.7 min.", "r²SCAN single point with band energies, 3 runs (16 atoms, 48 k-points, bands at 54 k-points): 9 to 12 s each on 16 vCPUs (AMD EPYC), summing to 32 s.", "Together these used 67 vCPU-minutes."]}}